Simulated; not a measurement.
{"formula": "GaMo4Se8", "space_group": "F-43m", "property": "infrared spectrum", "method": {"name": "r²SCAN, from the harmonic vibrations at Γ and the Born charges, with those charges from Berry phases, and with the electronic permittivity in HSE06", "program": "dft", "known_error": "In our tests of r²SCAN on 200 measured infrared and Raman lines of 41 crystals, half of the frequencies were within 1.6% and nine in ten within 7%, soft ones worst, but no intensity was compared with a measurement; none of those tests was on a magnet."}, "notes": ["By symmetry, the optical modes are 3A1 + 3E, seen in Raman spectra alone; 6T2, seen in both Raman and infrared spectra; and 3T1, seen in neither.", "Only a few kinds of bond are examined in naming a mode's motion, so it may also stretch others.", "The magnetic order has less symmetry than the atoms, and the modes are averaged over its domains, so any splitting that it causes is left out.", "The lines are at their harmonic, transverse frequencies. Stability away from Γ wasn't calculated. Intensities are areas, averaged over directions and for a mole of the formula as it's written. A relative one has the largest as 100, and is null where symmetry forbids the line. Only the main shares of the kinetic energy are given.", "The remaining notes are on the crystal's structure and ground state.", "r²SCAN can choose the wrong magnetic order, or give one to a crystal that really has none."], "caution": "Some of these results are doubtful; see the notes after them.", "values": {"infrared_active_lines": 6, "strongest_line_cm-1": null}, "structure": {"cell": {"a": 10.252}, "sites": [["Ga", "4a", 0, 0, 0], ["Mo", "16e", 0.4007, 0.4007, 0.4007], ["Se", "16e", 0.1361, 0.1361, 0.1361], ["Se", "16e", 0.6352, 0.6352, 0.6352]], "relaxed_in": "r²SCAN", "starting_structure": "a measured one from the Crystallography Open Database"}, "ground_state": {"method": "r²SCAN", "program": "dft", "energy_above_hull_meV_per_atom": 15, "magnetic_order": "ferromagnetic", "kind_of_order_is_decided_in_this_method": false}, "notes_on_the_results": {"notes": ["In our tests HSE06's electronic permittivity was 5% below the measured one in MnO, and 7 to 25% below PBEsol+U's in four oxides. In r²SCAN the gap is only 0.29 eV, under the 0.3 eV that we ask of an infrared spectrum. So the spectrum's numbers are only as calculated, and none but the number of lines counts as a value.", "The Born charges, as means over directions and each element's atoms, are 2.32 for Ga, 0.24 for Mo and −0.41 for Se. A line's dipole needn't follow from the mean Born charges, since their principal values run from −0.41 to 1.55 for Mo and from −1.34 to 0.36 for Se. A flat surface's strongest phonon polariton, at which the permittivity is −1, lies at 257 cm⁻¹.", "In this method a strain lowers the structure's energy, so it is mechanically unstable, and these values are for it undistorted.", "The remaining notes are on the crystal's structure and ground state.", "The magnetic order is undecided, since the lowest states are too close to rank with confidence.", "A distortion to a lower symmetry strains the crystal by up to 0.9% and shifts atoms by up to 0.05 Å, which is averaged out in the structure that is given.", "In r²SCAN, a gap as narrow as this crystal's is often half the real one, or less."]}, "run_times": {"this_property": ["r²SCAN finite-difference Γ-point phonons with their ground state (13 atoms, 144 k-points, spin-polarised): 13 min on 16 vCPUs (AMD EPYC).", "r²SCAN single point with Berry-phase polarisation, 28 runs (13 atoms, 6×6×6 k-mesh, spin-polarised): 92 s to 4.8 min each on 16 vCPUs (AMD EPYC), summing to 82 min.", "HSE06 single point (13 atoms, 3×3×3 k-mesh, spin-polarised): 62 s on 16 vCPUs (AMD EPYC).", "HSE06 DFPT permittivity and Born charges with their ground state (13 atoms, 3×3×3 k-mesh, 6×6×6 k-mesh for the field's response in a reduced basis, 2×2×2 k-mesh for the exact exchange in that response, spin-polarised): 40 min on 32 vCPUs (AMD EPYC).", "Together these used 47 vCPU-hours."]}}